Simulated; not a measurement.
{"formula": "BaMo2O4(PO4)2", "space_group": "P2_1/c", "property": "band gap under pressure", "method": {"name": "r²SCAN, from cells of slightly less and more volume with the shape and atoms relaxed, at 0 K", "program": "dft", "known_error": "In our tests of r²SCAN on nine mostly stiff crystals without moments, the gap's dE/d ln V was on average 1.0 eV from the measured one and its dE/dP 7 meV per GPa, though a soft crystal's error per GPa can be many times that."}, "notes": ["The remaining notes are on the crystal's structure and ground state.", "In a wide-gap oxide of Ti, V, Nb, Ta, Mo or W, the gap in r²SCAN is typically 0 to 15% below the measured edge of absorption, by our tests."], "values": {"gap_slope_with_pressure_meV_per_GPa": 54.3, "gap_slope_with_log_volume_eV": -3.17, "least_direct_gap_slope_with_log_volume_eV": -2.94, "hydrostatic_bulk_modulus_GPa": 58.5}, "structure": {"cell": {"a": 6.396, "b": 7.174, "c": 10.045, "beta": 95.04}, "sites": [["Ba", "2a", 0, 0, 0], ["Mo", "4e", 0.273, 0.0324, 0.6745], ["P", "4e", 0.2356, 0.0554, 0.344], ["O", "4e", 0.0437, 0.5745, 0.8156], ["O", "4e", 0.2197, 0.1644, 0.4731], ["O", "4e", 0.231, 0.6808, 0.1016], ["O", "4e", 0.2499, 0.1784, 0.2203], ["O", "4e", 0.3155, 0.5226, 0.3394], ["O", "4e", 0.4335, 0.5709, 0.857]], "relaxed_in": "r²SCAN", "starting_structure": "a measured one from the Crystallography Open Database"}, "ground_state": {"method": "r²SCAN", "program": "dft", "energy_above_hull_meV_per_atom": 0, "band_gap_eV": 3.28, "magnetic_order": "none"}, "notes_on_the_results": {"notes": ["With 2% less and more volume (steps of 0.02 in ln V), and the shape and atoms relaxed, the pressure changes by +1.21 and −1.13 GPa, which is a bulk modulus of 58.5 GPa. Each 1% of volume changes a by 0.16%, b by 0.42% and c by 0.40%, and the angles too.", "The r²SCAN gap changes by +63 meV when squeezed and by −64 meV when stretched, so dE/d ln V is −3.17 eV and dE/dP is 54.3 meV per GPa.", "The least direct gap changes by +57 meV when squeezed and by −60 meV when stretched, so its dE/d ln V is −2.94 eV and its dE/dP is 50.2 meV per GPa."]}, "run_times": {"this_property": ["r²SCAN relaxation in a fixed cell, 7 runs (34 atoms, 90 k-points): from 24 s (3 steps) to 58 s (7 steps) on 16 vCPUs (AMD EPYC), summing to 5.1 min.", "r²SCAN single point with band energies, 3 runs (34 atoms, 24 k-points, bands at 32 k-points): 13 to 16 s each on 16 vCPUs (AMD EPYC), summing to 43 s.", "Together these used 93 vCPU-minutes."]}}